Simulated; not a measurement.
{"formula": "LiLa3GeS7", "space_group": "P6_3", "property": "relaxed structure and formation energy", "method": {"name": "r²SCAN", "program": "dft", "known_error": "On compounds other than oxides and halides in our tests, it missed measured formation enthalpies by 0.06 eV per atom and volumes by 1.6% on average. Its competing phases and elements may have used any of our builds. Put on one zero, their energies agreed within 0.13 meV per atom in nine of ten, but about one magnetic run in fifty ended in another state."}, "notes": ["A learned potential took the relaxation's first steps, and DFT finished it. No distortion of lower symmetry was looked for, except any that an order of spins or orbitals brings, so the crystal may be unstable against one.", "The hull is built from a list of measured and predicted phases of these elements, in the same method. Most of those were relaxed by a learned potential and then loosely by DFT, which in a few left the potential's cell as it was.", "A label such as S1 counts that element's sites, in the structure's order.", "The formation energy is relative to bcc Li, double hcp La, diamond Ge and orthorhombic S₈.", "Our list of phases has no other structure of this formula, so none was compared.", "The gap in r²SCAN is typically 20 to 30% too narrow, by our tests."], "structure": {"cell": {"a": 10.391, "c": 5.853}, "sites": [["Li", "2a", 0, 0, 0], ["La", "6c", 0.1258, 0.3569, 0.259], ["Ge", "2b", "1/3", "2/3", 0.8426], ["S", "2b", "1/3", "2/3", 0.4703], ["S", "6c", 0.0853, 0.2423, 0.7408], ["S", "6c", 0.1086, 0.5872, 0.9906]], "relaxed_in": "r²SCAN", "before_relaxation": {"source": "a guess, made by putting other elements into another crystal's structure, and relaxing or resizing it with learned potentials", "space_group": "P6_3", "cell": {"a": 10.402, "c": 5.83}, "sites": [["Li", "2a", 0, 0, 0], ["La", "6c", 0.1236, 0.3566, 0.2546], ["Ge", "2b", "1/3", "2/3", 0.8378], ["S", "2b", "1/3", "2/3", 0.4644], ["S", "6c", 0.0839, 0.2424, 0.7392], ["S", "6c", 0.1092, 0.5883, 0.987]]}}, "values": {"formation_energy_eV_per_atom": -1.939, "energy_above_hull_meV_per_atom": 0, "cohesive_energy_eV_per_atom": 5.1, "band_gap_eV": 2.33, "gap_is_direct": false, "least_direct_gap_eV": 2.54, "density_g_per_cm3": 4.37, "volume_Å3_per_atom": 22.81, "magnetic_order": "none", "dimensions_of_bonding": 3, "is_polar": true, "nearest_neighbours_Å": {"Ge–S": 2.18, "Li–S": 2.62, "La–S": 2.88}, "neighbours": {"Li": "6 S (3 at 2.62 and 3 at 2.68 Å) [LiS₆ octahedron, angles 87 to 94°]", "La": "8 S at 2.88 to 3.21 Å", "Ge": "4 S (1 at 2.18 and 3 at 2.23 Å) [GeS₄ tetrahedron, angles 106 to 113°]", "S1": "1 Ge at 2.18 Å and 3 La at 3.10 Å", "S2": "2 Li at 2.62 and 2.68 Å and 4 La (2 at 2.88, 1 at 3.01 and 1 at 3.21 Å)", "S3": "1 Ge at 2.23 Å and 3 La (1 at 2.94, 1 at 3.03 and 1 at 3.08 Å)"}, "shortest_distances_of_other_pairs_Å": {"Li–Li": 2.93, "Li–La": 3.55, "La–Ge": 3.74}, "lowest_mixture_of_other_formulas": [{"formula": "LiLaGeS4", "space_group": "Ama2", "share_of_atoms": 0.583, "formation_energy_eV_per_atom": -1.472, "structure_is_from": "our own calculations"}, {"formula": "La2S3", "space_group": "Pnma", "share_of_atoms": 0.417, "formation_energy_eV_per_atom": -2.517, "structure_is_from": "the Materials Project"}], "energy_above_that_mixture_meV_per_atom": -32}, "measured": ["Measured: band gap 3.02 eV (hexagonal).", "Measured: density 4.442 g/cm³ (hexagonal, X-ray density)."], "notes_on_the_results": {"notes": ["Through its 6 S, Li shares faces with 2 Li and 6 La, and corners with 6 La. Through its 8 S, La shares faces with 2 Li and 2 La, edges with 4 La and 1 Ge, and corners with 2 Li, 6 La and 2 Ge. Through its 4 S, Ge shares edges with 3 La, and corners with 6 La.", "The relaxed crystal is itself among the listed phases, one built by analogy with a form of La₃CuGeS₇.", "No moments survive from a start with parallel spins.", "The band gap is indirect, from Γ to K. The least direct gap lies at K."]}, "run_times": {"relaxation_and_ground_state": ["The learned potential PET-MAD, first guess at the structure, which DFT may not use (24 atoms): 12 s on 4 vCPUs (Intel Xeon).", "r²SCAN single point (24 atoms, 36 k-points, spin-polarised): 26 s on 4 vCPUs (AMD EPYC).", "r²SCAN single point (24 atoms, 112 k-points): 17 s on 16 vCPUs (Intel Xeon).", "r²SCAN relaxation (24 atoms, 36 k-points, 5 steps): 10 s on 16 vCPUs (AMD EPYC).", "r²SCAN single point with band energies, 2 runs (24 atoms, 36 k-points): 10 s (bands at 18 k-points) and 30 s (bands at 36 k-points) on 16 vCPUs.", "Together these used 20 vCPU-minutes."]}}